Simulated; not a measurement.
{"formula": "Pt2Si", "space_group": "I4/mmm", "property": "dilute substitutional solute", "of": {"solute": "B", "on_the_site_of": "Si"}, "method": {"name": "r²SCAN supercell, relaxed in a fixed cell and corrected for its strain", "program": "our DFT code", "known_error": "In pure non-magnetic metals, plain r²SCAN missed 22 measured heats of solution by 0.13 eV on average and up to 0.5, 32 changes of volume by 0.6 Å³ and up to 3.8, with transition metals' the worst, and 18 bindings with a vacancy by 0.07 eV and up to 0.2, and all three heats at saturation were 0.3 to 0.7 eV too high; no compound was checked."}, "notes": ["One atom of B took the place of one of Si in a supercell of 48 atoms that repeats every 9.9 Å, and the atoms were relaxed in the fixed cell.", "No site between the atoms was calculated, and B usually prefers one in a metal. Each relaxation kept its starting symmetry, so a lower form with less would have been missed. Zero-point motion and the entropy of vibrations are left out.", "The values leave out spin–orbit coupling."], "structure": {"cell": {"a": 3.945, "c": 5.952}, "sites": [["Pt", "4d", 0, 0.5, 0.25], ["Si", "2a", 0, 0, 0]], "relaxed_in": "r²SCAN", "starting_structure": "a measured one from the Crystallography Open Database"}, "values": {"replaces": "Si", "heat_of_solution_from_its_element_eV": 0.01, "chemical_potential_of_the_replaced_atom_for_that_heat_from_its_element_eV": -1.88, "heat_of_solution_at_saturation_eV": 0.44, "change_of_volume_Å3_per_solute_atom": -7.3}, "ground_state": {"method": "r²SCAN", "program": "our DFT code", "energy_above_hull_meV_per_atom": 0, "magnetic_order": "none"}, "repeats": [{"of": "a solute", "report": ["B as a solute, by VASP in r²SCAN, with the atoms where our DFT code left them, and our DFT code's values in brackets: its heat of solution is 0.00 eV (0.01), its heat at saturation is 0.43 eV (0.44) and it changes the volume by −7.4 Å³ (−7.3).", "Only the sites that gave those values were repeated. The repeat keeps the first calculation's atoms and supercell, so it doesn't show whether a lower form was missed, or test the supercell's size. It takes the first calculation's corrections for finer k-points and for the cell's swelling, its bulk modulus, and its chemical potentials as counted from the elements."], "run_times": {"this_calculation": ["Our DFT code, r²SCAN single point (3 atoms, 432 k-points): 3 s on 4 vCPUs (Intel Xeon 6975P-C)."]}}], "notes_on_the_results": {"notes": ["Its heat of solution on Si is 0.01 eV, counted from α-rhombohedral B (space group R-3m). That is for the growth of the host that favours the solute most, with a chemical potential, counted from the element at 0 K, of −1.88 eV for Si, in equilibrium with solid Pt₅Si₂ from our own calculations. At saturation the heat on Si is 0.44 eV, with chemical potentials, counted from the elements at 0 K, of −0.43 eV for B and −1.88 eV for Si, in equilibrium with solid Pt₂B (structure by analogy). That heat depends on how stable solid Pt₂B really is, for which only a predicted structure was used. The higher that is, the less dissolves there. The other elements' sites weren't calculated, and may be cheaper.", "Relaxing moves the nearest atoms: 8 Pt by 0.08 Å inwards on average. By the cell's stress and the host's bulk modulus, each atom of B would shrink the crystal by 7.3 Å³, or 47% of a mean atom's volume. For the fixed cell's strain, 0.03 eV has been taken off its energy there. No moment was put on the solute."]}, "run_times": {"this_property": ["Our DFT code, r²SCAN single point, 5 runs: from 9 s (3 atoms, 3,072 k-points) to 49 s (48 atoms, 192 k-points) on 16 vCPUs (AMD EPYC), summing to 2.0 min.", "Our DFT code, r²SCAN relaxation in a fixed cell, 2 runs (48 atoms, 3×3×3 k-mesh): 20 s (4 steps) and 35 s (5 steps) on 16 vCPUs (AMD EPYC).", "Its runs, timed or not, include those on the perfect crystal, but not any shared ones behind its elements' energies and its competing phases."]}}